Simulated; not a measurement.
{"formula": "Ba6RhPt", "space_group": "Amm2", "property": "Bader charges", "method": {"name": "r²SCAN+rVV10, with Bader's analysis of the density", "program": "our DFT code", "known_error": "In our tests on over 100 crystals, our DFT code's and VASP's mean charges of an element differed by 0.01 e in the median, and by about 0.3 e at most, in perchlorates, where our DFT code's match a calculation with all the electrons."}, "notes": ["Sites are numbered by element in the order of the structure's list, and are given only where an element's atoms differ by 0.05 e or more.", "A Bader charge is not an oxidation state: in a salt it's usually smaller, and in an alloy it also counts how the atoms share the space.", "Our own script averages the atoms' charges, and gives any maximum of the density on a bond between two like atoms of a non-metal or metalloid to those atoms.", "The values leave out spin–orbit coupling.", "The remaining notes are on the crystal's structure and ground state.", "r²SCAN+rVV10 can give a metal moments that are too large, or that the real one lacks, and can choose the wrong order."], "caution": "Some of these results are doubtful; see the notes after them.", "values": {"mean_charges_e": null}, "structure": {"cell": {"a": 10.733, "b": 4.342, "c": 14.687}, "sites": [["Ba", "2a", 0, 0, 0], ["Ba", "2b", 0.5, 0, 0.1931], ["Ba", "4c", 0.1702, 0, 0.7491], ["Ba", "4c", 0.3241, 0, 0.4505], ["Rh", "2a", 0, 0, 0.3579], ["Pt", "2b", 0.5, 0, 0.8432]], "relaxed_in": "r²SCAN+rVV10", "starting_structure": "a calculated one from the Open Quantum Materials Database"}, "ground_state": {"method": "r²SCAN+rVV10", "program": "our DFT code", "energy_above_hull_meV_per_atom": 51, "magnetic_order": "ferromagnetic"}, "notes_on_the_results": {"notes": ["A run for this analysis departs from the ground state's: a moment differs by 0.33 μB. So one of the two isn't converged, or they are in different states. For that reason its figures, which follow, don't count as the crystal's values.", "Bader charges, in e, as each element's mean: Ba +0.66, Rh −1.96 and Pt −2.01.", "Where an element's atoms differ, their charges by site are: Ba1 +0.50, Ba2 +0.60, Ba3 +0.74 and Ba4 +0.70.", "The atoms' regions have mean volumes, in Å³, of: Ba 42.9, Rh 41.3 and Pt 43.6.", "The remaining notes are on the crystal's structure and ground state.", "Another structure of this formula, one from Alexandria in space group R-3, lies 21 meV per atom below the crystal."]}, "run_times": {"this_property": ["Our DFT code, r²SCAN+rVV10 single point with Bader charges (8 atoms, 288 k-points, spin-polarised): 4.1 min on 16 vCPUs (AMD EPYC)."]}}